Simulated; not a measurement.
{"formula": "C16H12CdO5", "space_group": "P2/c", "property": "refractive index and optical absorption", "method": {"name": "r²SCAN+rVV10 by independent particles, moved to HSE06's gap, without excitons, local fields, phonons or spin–orbit coupling", "program": "dft", "known_error": "In our tests on 54 crystals with direct gaps over 1.2 eV, it missed the refractive index measured below the gap by 3% on average, while Abbe numbers were about a quarter too high, and absorption near the edge was often only half the measured."}, "notes": ["Local fields, which are strong in a molecule or a molecular ion, would lower the index most along its bonds, and can halve the birefringence, though they hardly changed a carbonate's.", "The onsets share the error of HSE06's gap. In our tests on 150 semiconductors to which it gave 1 to 4 eV, HSE06 missed the measured gap by 0.3 eV on average, and was up to about 1 eV too narrow in ionic ones.", "Coordinates of k are in the reciprocal axes of the conventional cell.", "The remaining notes are on the crystal's structure and ground state.", "The gap in r²SCAN+rVV10 is typically 20 to 30% too narrow, by our tests."], "caution": "The crystal's structure or ground state is in some doubt; see the notes after the results.", "structure": {"cell": {"a": 15.122, "b": 6.395, "c": 6.796, "beta": 91.79}, "sites": [["Cd", "2e", 0, 0.164, 0.25], ["H", "4g", 0.0363, 0.3936, 0.6724], ["H", "4g", 0.1813, 0.4461, 0.4641], ["H", "4g", 0.2966, 0.1292, 0.1688], ["H", "4g", 0.3288, 0.4035, 0.9265], ["H", "4g", 0.4462, 0.0217, 0.634], ["H", "4g", 0.4594, 0.2861, 0.9527], ["C", "4g", 0.1413, 0.0538, 0.5921], ["C", "4g", 0.2297, 0.1484, 0.5692], ["C", "4g", 0.2395, 0.3538, 0.5019], ["C", "4g", 0.3048, 0.0292, 0.6159], ["C", "4g", 0.3229, 0.4381, 0.4813], ["C", "4g", 0.388, 0.1142, 0.5957], ["C", "4g", 0.3992, 0.3202, 0.5292], ["C", "4g", 0.4886, 0.4005, 0.5184], ["O", "2e", 0, 0.5125, 0.25], ["O", "4g", 0.0714, 0.1644, 0.5658], ["O", "4g", 0.1369, 0.1359, 0.1418]], "relaxed_in": "r²SCAN+rVV10", "starting_structure": "a measured one from the Crystallography Open Database"}, "values": {"refractive_index_at_long_wavelengths": 1.97, "electronic_permittivity": 3.89, "refractive_index_at_589_nm": 2.2, "refractive_index_at_589_nm_by_polarisation": {"nearly perpendicular to the ab plane": 1.61, "along b": 2.22, "at 5° from a": 2.64}, "birefringence_at_long_wavelengths": 0.665, "birefringence_at_589_nm": 1.031, "abbe_number": null, "onset_of_direct_absorption_at_1_per_μm_eV": 2.67, "onset_above_band_gap_eV": 0.15, "onset_of_direct_absorption_at_10_per_μm_eV": 2.7, "direct_absorption_at_589_nm_per_μm": 0, "efficiency_of_an_ideal_solar_cell_0.5_μm_thick_by_direct_absorption_percent": 8.5}, "ground_state": {"method": "r²SCAN+rVV10", "program": "dft", "energy_above_hull_meV_per_atom": 156, "magnetic_order": "none"}, "notes_on_the_results": {"notes": ["Every transition is moved up by 0.59 eV, which makes the least direct gap 2.67 eV, as in HSE06. The band gap in HSE06 is 2.52 eV, and without phonons nothing is absorbed between the two.", "The transition across r²SCAN+rVV10's least direct gap, at the zone-boundary point k = (0.5, 0.5, 0), is allowed: its Kane energy 2|p|²/m is 1.15 eV, as a mean over polarisations.", "Some polarisation reaches 1 per μm at 2.67 eV, and at 4.00 eV all of them do, a spread of 1.33 eV. The first polarisation lies at 10° from a and the last at 16° from a, 27° apart.", "Up to 10 eV, the mean ε₂, smoothed by 0.1 eV, has peaks of 5.7 at 3.2 eV, 1.3 at 4.9 eV and 3.9 at 6.0 eV.", "The mean index rises by 0.4110 from 656 to 486 nm, for an Abbe number of 2.9, which doesn't count, since the crystal absorbs at or near those wavelengths.", "Sunlight (AM1.5G) offers 5.9 mA/cm² above the band gap of 2.52 eV, of which a film 500 nm thick on a mirror, with no reflection at its front, absorbs 4.2 by direct transitions. With only the radiative loss of a perfect absorber with that gap, a film's efficiency would be 8.5%.", "The remaining notes are on the crystal's structure and ground state.", "Its volume ends 6% smaller than in the measured structure from which it began."]}, "run_times": {"this_property": ["HSE06 single point with band energies (68 atoms, 18 k-points, bands at 6 k-points): 31 s on 32 vCPUs (AMD EPYC).", "r²SCAN+rVV10 single point with independent-particle optics (68 atoms, 24 k-points, 287 bands, k·p interpolation between the k-points): 61 s on 16 vCPUs (AMD EPYC).", "r²SCAN+rVV10 single point with independent-particle optics (68 atoms, 24 k-points, 1 k-point for the optics, 88 empty bands): 54 s on 16 vCPUs (AMD EPYC).", "Together these used 47 vCPU-minutes."]}}